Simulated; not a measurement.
{"formula": "AgScUSe4", "space_group": "Imma", "property": "magnetic ground state among collinear orders", "method": {"name": "r²SCAN+rVV10", "program": "dft", "known_error": "On compounds of Ce, Yb and the actinides in our tests, it told rightly whether a magnet has a net moment or is an antiferromagnet in 29 of 41, and gave moments to 30 of 43 that have no magnetic order. Its competing phases and elements may have used any of our builds. Put on one zero, their energies agreed within 0.13 meV per atom in nine of ten, but about one magnetic run in fifty ended in another state."}, "notes": ["The moments are spins alone, and a site's is that within a sphere whose radius is about 0.4 of its atom's shortest bond.", "A label such as Se1 counts that element's sites, in the structure's order.", "The values with spin–orbit coupling rest on a further run, with no atom moved and the spins started along c. All the others leave it out. A small change in an actinide's spin doesn't show that the coupling matters little.", "A partly filled 5f shell has several states in r²SCAN, and a calculation can end in one that is up to 0.1 eV per atom above the lowest, with another gap and another ranking of the magnetic orders.", "The moments on uranium are the spins alone, without the orbital moment, which opposes the spin and is usually as large or larger. The real moments on uranium, and their order, may be quite different, or they may vanish.", "r²SCAN puts the filled 5f levels of uranium too high and the empty ones too low, so the real gap may be much wider than r²SCAN's.", "With spin–orbit coupling a gap in r²SCAN+rVV10 is usually too narrow, so it needn't be nearer the real one than the gap without."], "caution": "Some of these results are doubtful; see the notes after them.", "values": {"magnetic_order": "antiferromagnetic", "kind_of_order_is_decided_in_this_method": true, "net_moment_μB_per_formula_unit": 0.0, "site_moments_μB": {"U": [2.01, -2.01], "Se1": [0.03, -0.03], "Se2": [0.05, -0.05]}, "with_spin_orbit": {"sizes_of_spin_moments_μB": {"U": 1.87}}, "without_it_on_the_same_k_points": {"sizes_of_spin_moments_μB": {"U": 2.01}}, "list_of_orders": [{"order": "the ground state's order (spins opposed in none of the U–U pairs at 4.21 Å and half at 6.86 Å)", "energy_meV_per_magnetic_atom": -4.8}, {"order": "parallel spins", "energy_meV_per_magnetic_atom": 0}, {"order": "spins opposed in half of the U–U pairs at 4.21 Å and half at 6.86 Å", "energy_meV_per_magnetic_atom": 0.9}, {"order": "spins opposed in all of the U–U pairs at 4.21 Å and half at 6.86 Å", "energy_meV_per_magnetic_atom": 6.2}]}, "structure": {"cell": {"a": 7.886, "b": 8.46, "c": 11.2}, "sites": [["Ag", "4e", 0, 0.25, 0.6478], ["Sc", "4c", 0.25, 0.25, 0.25], ["U", "4a", 0, 0, 0], ["Se", "8h", 0, 0.03, 0.2508], ["Se", "8i", 0.2415, 0.25, 0.0079]], "relaxed_in": "r²SCAN+rVV10", "starting_structure": "a calculated one from the Alexandria database"}, "ground_state": {"method": "r²SCAN+rVV10", "program": "dft", "energy_above_hull_meV_per_atom": 17}, "notes_on_the_results": {"notes": ["By their coarse meshes of k-points, the list's energies can be several meV off.", "Spins are parallel out to 4.23 Å, and opposed in half of the U–U pairs at 6.85 Å and in all at 7.89 Å. The spins form alternating (101) layers, 6.4 Å apart.", "This is the lowest state found from nine collinear starts. The list's distances and energies, per U, are from rougher runs with fewer k-points, on the structure relaxed from parallel spins. With the two compared states relaxed and with the full k-points, this state lies 6.3 meV per U below parallel spins. The list leaves out further states, from +24 up. In the list, the state at 0 is a metal."]}}